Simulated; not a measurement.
{"reaction": "IF5 → IF4 + F", "what": "Loss of F from iodine pentafluoride as a radical, in the gas", "about": "Each species is calculated as one uncharged molecule in vacuum, in its lowest form found, whatever its form in a real solid, liquid or vapour. Molecules are chosen to fill series, and some have never been made.", "series": ["Loss of F from MF5 as a radical, in the gas"], "method": {"program": "The DFT code, in Gaussian basis sets, with all electrons and scalar relativity (X2C).", "structures": "Shapes, conformers and spins were searched with the learned potential OrbMol-v2. The lowest few of each spin were then relaxed in PBE0-D3(BJ), which also gave the harmonic vibrations. That used x2c-TZVPPall on C and H, and the energies' basis on other atoms.", "energies": "Single points on those structures, each with a search for lower electronic states, in x2c-TZVPPall (quadruple zeta from K on) with added diffuse functions, and with no counterpoise correction. Open shells are unrestricted, and so is a singlet where that lowers it. Each species has the spin that is lowest in ωB97M-V, which is the main method. ωB97M(2) is a double hybrid.", "CCSD(T)": "On restricted Hartree–Fock orbitals, in x2c-TZVPPall, plus MP2's change on going to x2c-QZVPPall with added diffuse functions. Hf to Hg instead have cc-pwCVTZ-PP and cc-pwCVQZ-PP, with core potentials. The valence is correlated, with any shells just under it, and the rest is frozen. It isn't extrapolated to a complete basis.", "thermal_terms": "An ideal gas at 1 bar, of rigid rotors with PBE0-D3(BJ)'s unscaled harmonic vibrations. The entropy of modes under about 100 cm⁻¹ is damped by Grimme's formula. Only one conformer counts, so entropies and free energies of floppy molecules are rough. All the methods share these terms, and the spin–orbit shift.", "charges_and_bond_orders": "Intrinsic charges and spin populations come from the DFT code's own form of intrinsic atomic orbitals, and bond orders are Wiberg–Mayer indices in similar orbitals.", "spin_orbit_coupling": "Its shift is that of self-consistent two-component PBE0, in a triple-zeta basis with spin–orbit core potentials on heavy atoms. A light degenerate radical has its first-order lowering instead, and a free F, Cl or Br atom has its hydride's shift plus that lowering (an atom's from the DFT code's built-in PBE atom)."}, "check_against_measurements": "This reaction counts as unchecked, as the check had too few cases like it. On 36 measured main-group bond enthalpies (nearly all to H, halogens or alkyls, and none of them to Ga or In), ωB97M-V is off by a mean of 10 kJ/mol (3.1%), and passes the marks that were set beforehand.", "check_of_the_search": "Of 139 random reactions that were searched again, with 2.5 times the effort and other random starts, 0 of 263 species and 2 of 32 saddles came out over 4 kJ/mol lower. The largest fall in a barrier was 41 kJ/mol (13%). The reaction enthalpies moved by a mean of 0.1 kJ/mol (0.04%). That leaves out 1 whose repeat hadn't ended.", "products_less_reactants": {"enthalpy_at_298_K_kJ_per_mol": {"ωB97M-V": 380.0, "PBE0-D3(BJ)": 365.0, "r²SCAN-D4": 378.2, "ωB97M(2)": 380.1, "CCSD(T)": 382.0}, "agreement": "The 5 values agree on its sign. They span 17 kJ/mol, or 4% of ωB97M-V's.", "its_parts_kJ_per_mol": {"ωB97M-V electronic energy": 390.1, "spin–orbit shift": -4.8, "PBE0-D3(BJ) zero-point energy": -10.7, "heating to 298 K": 5.4}, "PBE0-D3(BJ)_entropy_at_298_K_J_per_mol_K": 158, "ωB97M-V_Gibbs_energy_at_1_bar_kJ_per_mol": {"298 K": 333, "500 K": 301, "700 K": 269}, "D3(BJ)_dispersion's_part_of_PBE0's_value_kJ_per_mol": 2.6}, "the_broken_bond_in_PBE0-D3(BJ)": {"ligand": "F", "distances_Å": {"I–F": 1.883}, "bond_order": 0.54, "relaxed_force_constant_N_per_m": 374, "ligand's_intrinsic_charge_e": -0.58, "ligand's_Bader_charge_e": -0.65, "electronic_energy_to_part_the_unrelaxed_fragments_kJ_per_mol": 403, "their_relaxation_afterwards_kJ_per_mol": {"the rest": -29, "the ligand": 0}}, "ceilings_on_the_rate": {"method": "A rough ceiling, as no path was searched: the equilibrium constant, times the rate at which the two products would rejoin if every collision of hard spheres 5 Å across did so, and at most kT/h. A barrier to rejoining, a change of spin or the need to line up makes the real rate lower, perhaps by powers of ten. It's the forward rate alone, in the high-pressure limit, so a small molecule at a reactor's pressure can be far slower, and a surface far faster. The rates aren't checked against measurements, and an error of 10 kJ/mol changes one 8-fold at 300 °C. The methods share their entropies, whose error can be tenfold too, and isn't in the spread.", "200 °C": {"log10_of_the_rate_per_s": {"ωB97M-V": -23.7, "PBE0-D3(BJ)": -22.1, "r²SCAN-D4": -23.5, "ωB97M(2)": -23.7, "CCSD(T)": -23.9}, "spread_across_methods_in_powers_of_ten": 1.9, "in_ωB97M-V": {"set_by": "the products' parting", "ΔH_kJ_per_mol": 381, "log10_of_the_prefactor_of_exp(−ΔH/RT)_per_s": 18.3}}, "300 °C": {"log10_of_the_rate_per_s": {"ωB97M-V": -16.4, "PBE0-D3(BJ)": -15.1, "r²SCAN-D4": -16.3, "ωB97M(2)": -16.4, "CCSD(T)": -16.6}, "spread_across_methods_in_powers_of_ten": 1.5, "in_ωB97M-V": {"set_by": "the products' parting", "ΔH_kJ_per_mol": 381, "log10_of_the_prefactor_of_exp(−ΔH/RT)_per_s": 18.3}}, "400 °C": {"log10_of_the_rate_per_s": {"ωB97M-V": -11.3, "PBE0-D3(BJ)": -10.2, "r²SCAN-D4": -11.2, "ωB97M(2)": -11.3, "CCSD(T)": -11.5}, "spread_across_methods_in_powers_of_ten": 1.3, "in_ωB97M-V": {"set_by": "the products' parting", "ΔH_kJ_per_mol": 381, "log10_of_the_prefactor_of_exp(−ΔH/RT)_per_s": 18.3}}}, "species": [{"species": "IF5", "name": "iodine pentafluoride", "formula": "F5I", "spin": "singlet", "starts_relaxed": {"by the learned potential": 16, "by DFT, until clearly higher": 3}, "in_PBE0-D3(BJ)": {"bonds_to_the_centre": [{"ligand": "F", "count": 4, "distances_Å": {"I–F": 1.882}, "bond_order": 0.54, "relaxed_force_constant_N_per_m": 374, "ligand's_intrinsic_charge_e": -0.58}, {"ligand": "F", "count": 1, "distances_Å": {"I–F": 1.82}, "bond_order": 0.59, "relaxed_force_constant_N_per_m": 472, "ligand's_intrinsic_charge_e": -0.52}], "angles_degrees": {"F–I–F": [82, 89, 165]}, "centre's_charge_e": {"intrinsic": 2.84, "Bader": 3.2}, "dipole_moment_D": 2.38, "highest_filled_level_eV": -10.64, "orbital_gap_eV": 8.21, "zero_point_energy_kJ_per_mol": 30.4, "entropy_at_298_K_J_per_mol_K": 338, "strongest_harmonic_infrared_bands_[cm⁻¹,km/mol]": [[183, 5], [311, 41], [362, 21], [642, 537], [714, 57]], "atoms_Å": "I 0.000 0.000 0.000; F -1.194 -1.435 -0.239; F 1.329 -1.001 -0.880; F 1.340 1.163 0.630; F -1.184 0.729 1.269; F 0.534 -0.998 1.426"}}, {"species": "IF4", "name": "iodine tetrafluoride", "formula": "F4I", "spin": "doublet", "⟨S²⟩_in_ωB97M-V": 0.754, "starts_relaxed": {"by the learned potential": 16, "by DFT, until clearly higher": 3}, "in_PBE0-D3(BJ)": {"bonds_to_the_centre": [{"ligand": "F", "count": 4, "distances_Å": {"I–F": 1.92}, "bond_order": 0.56, "relaxed_force_constant_N_per_m": 311, "ligand's_intrinsic_charge_e": -0.57}], "angles_degrees": {"F–I–F": [89, 162]}, "centre's_charge_e": {"intrinsic": 2.28, "Bader": 2.51}, "centre's_intrinsic_spin_population": 0.58, "dipole_moment_D": 1.38, "highest_filled_level_eV": -8.99, "orbital_gap_eV": 3.45, "zero_point_energy_kJ_per_mol": 19.6, "entropy_at_298_K_J_per_mol_K": 338, "strongest_harmonic_infrared_bands_[cm⁻¹,km/mol]": [[171, 4], [255, 30], [580, 521], [604, 6]], "atoms_Å": "I 0.000 0.000 0.000; F -0.870 -1.515 0.795; F -0.903 -0.403 -1.645; F 1.268 -0.032 1.441; F 1.230 1.086 -0.997"}}, {"species": "F", "name": "fluorine atom", "formula": "F", "smiles": "[F]", "spin": "doublet", "⟨S²⟩_in_ωB97M-V": 0.752}], "run_times": ["search over shapes, conformers and spins, with the learned potential OrbMol-v2, 2 runs (5 to 6 atoms): 16 to 27 s each on 4 vCPUs (AMD EPYC).", "PBE0-D3(BJ) relaxations and vibrations, in the DFT code, 3 runs (1 to 6 atoms): 4 to 209 s each on 4 vCPUs (AMD EPYC).", "single points in four functionals, with PBE0's charges and bond orders, in the DFT code, 3 runs (1 to 6 atoms): 3 to 28 s each on 4 vCPUs (AMD EPYC).", "PBE0 single points without and with spin–orbit coupling, in the DFT code, 3 runs (2 to 6 atoms): 3 to 15 s each on 4 vCPUs (AMD EPYC).", "CCSD(T) in a triple-zeta basis, and MP2 in a quadruple-zeta one, in the DFT code, 2 runs (5 to 6 atoms): 32 to 69 s each on 8 vCPUs (AMD EPYC).", "CCSD(T) in a triple-zeta basis, and MP2 in a quadruple-zeta one, in the DFT code (1 atoms): 4 s on 4 vCPUs (AMD EPYC).", "PBE0-D3(BJ) single points of the two unrelaxed fragments, in the DFT code (5 atoms): 4 s on 4 vCPUs (AMD EPYC)."]}